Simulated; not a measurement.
{"formula": "NdBiO4", "space_group": "P2/c", "property": "band gap", "method": {"name": "HSE06, without phonons or spin–orbit coupling, but for the values that name the coupling", "program": "our DFT code", "known_error": "In our tests on six semiconductors with 4f electrons in the core, HSE06's gap was narrower than the measured one, mostly an edge of absorption, by 0.35 eV on average and by up to 0.6."}, "notes": ["Real 4f levels can lie within the gap, and absorb light below it.", "Coordinates of k are in the reciprocal axes of the conventional cell.", "The remaining notes are on the crystal's structure and ground state.", "Nd is calculated as trivalent, with its 4f electrons held in the core, so their moment and levels are left out. Its PAW file is pslibrary's, regenerated with an added f projector that was set by agreement with VASP.", "The ground state's values with spin–orbit coupling are our DFT code's without it, plus the changes that VASP finds in r²SCAN, since our DFT code can't add it with our PAW files that hold 4f electrons in the core."], "structure": {"cell": {"a": 5.391, "b": 5.678, "c": 5.611, "beta": 95.4}, "sites": [["Nd", "2e", 0, 0.2315, 0.25], ["Bi", "2f", 0.5, 0.7012, 0.25], ["O", "4g", 0.2489, 0.0713, 0.5868], ["O", "4g", 0.262, 0.4477, 0.9829]], "relaxed_in": "r²SCAN", "starting_structure": "a calculated one from the Open Quantum Materials Database"}, "values": {"band_gap_eV": 2.17, "gap_type": "indirect", "valence_top_at": "zone-boundary point k = (0, 0.5, 0)", "conduction_bottom_at": "Γ", "least_direct_gap_eV": 2.24, "least_direct_gap_at": "Γ", "band_gap_with_spin_orbit_eV": 2.19, "least_direct_gap_with_spin_orbit_eV": 2.26}, "ground_state": {"method": "r²SCAN", "program": "our DFT code", "energy_above_hull_meV_per_atom": 6, "band_gap_eV": 1.21, "band_gap_with_spin_orbit_eV": 1.22, "magnetic_order_without_4f_moments": "none"}, "notes_on_the_results": {"notes": ["The gap with spin–orbit coupling is HSE06's, plus the 0.02 eV that the coupling adds to the gap in VASP's r²SCAN on this structure. That is only an estimate. The least direct gap with it is estimated in the same way. The coupling can't be added in our DFT code, since our PAW files with 4f electrons in the core are only scalar-relativistic.", "The remaining notes are on the crystal's structure and ground state.", "The crystal lies 6 meV per atom above another structure of this formula, one built by analogy with a form of PrBiO₄, in space group P2_1/c."]}, "run_times": {"this_property": ["Our DFT code, HSE06 single point with band energies (12 atoms, 90 k-points, bands at 6 k-points): 4.4 min on 16 vCPUs (Intel Xeon)."]}}